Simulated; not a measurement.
{"reaction": "WOF4(NMe3) → WOF4 + NMe3", "what": "Loss of NMe3 from tetrafluorooxo(trimethylamine)tungsten as a neutral molecule, in the gas", "ligands": {"NMe3": "trimethylamine"}, "about": "Each species is calculated as one uncharged molecule in vacuum, in its lowest form found, whatever its form in a real solid, liquid or vapour. Molecules are chosen to fill series, and some have never been made.", "series": ["Loss of L from WOF4L as a neutral molecule, in the gas"], "method": {"program": "The DFT code, in Gaussian basis sets, with all electrons and scalar relativity (X2C).", "structures": "Shapes, conformers and spins were searched with the learned potential OrbMol-v2. The lowest few of each spin were then relaxed in PBE0-D3(BJ), which also gave the harmonic vibrations. That used x2c-TZVPPall on C and H, and the energies' basis on other atoms.", "energies": "Single points on those structures, each with a search for lower electronic states, in x2c-TZVPPall (quadruple zeta from K on) with added diffuse functions, and with no counterpoise correction. Open shells are unrestricted, and so is a singlet where that lowers it. Each species has the spin that is lowest in ωB97M-V, which is the main method. ωB97M(2) is a double hybrid.", "CCSD(T)": "On restricted Hartree–Fock orbitals, in x2c-TZVPPall, plus MP2's change on going to x2c-QZVPPall with added diffuse functions. Hf to Hg instead have cc-pwCVTZ-PP and cc-pwCVQZ-PP, with core potentials. The valence is correlated, with any shells just under it, and the rest is frozen. It isn't extrapolated to a complete basis.", "thermal_terms": "An ideal gas at 1 bar, of rigid rotors with PBE0-D3(BJ)'s unscaled harmonic vibrations. The entropy of modes under about 100 cm⁻¹ is damped by Grimme's formula. Only one conformer counts, so entropies and free energies of floppy molecules are rough. All the methods share these terms, and the spin–orbit shift.", "charges_and_bond_orders": "Intrinsic charges and spin populations come from the DFT code's own form of intrinsic atomic orbitals, and bond orders are Wiberg–Mayer indices in similar orbitals.", "spin_orbit_coupling": "Its shift is that of self-consistent two-component PBE0, in a triple-zeta basis with spin–orbit core potentials on heavy atoms. A light degenerate radical has its first-order lowering instead, and a free F, Cl or Br atom has its hydride's shift plus that lowering (an atom's from the DFT code's built-in PBE atom)."}, "check_against_measurements": "On 25 measured binding enthalpies of neutral ligands (mostly CO on transition metals, and amines and ethers on group 13), ωB97M-V is off by a mean of 13 kJ/mol (12%), and misses the marks that were set beforehand. Its changes between like molecules are 52% off, and 23 of the 27 clear ones have the right sign. The other methods' mean errors are PBE0-D3(BJ) 14% (a miss), r²SCAN-D4 17% (a miss), ωB97M(2) 27% (a miss), CCSD(T) 9.9% on 18. CCSD(T)'s leaves out 2 cases with a free Cu atom or opposed spins, withheld by a rule made after this check showed that such values can be far off.", "check_of_the_search": "Of 139 random reactions that were searched again, with 2.5 times the effort and other random starts, 0 of 263 species and 2 of 32 saddles came out over 4 kJ/mol lower. The largest fall in a barrier was 41 kJ/mol (13%). The reaction enthalpies moved by a mean of 0.1 kJ/mol (0.04%). That leaves out 1 whose repeat hadn't ended.", "products_less_reactants": {"enthalpy_at_298_K_kJ_per_mol": {"ωB97M-V": 112.7, "PBE0-D3(BJ)": 101.6, "r²SCAN-D4": 105.6, "ωB97M(2)": 120.0, "CCSD(T)": 122.0}, "agreement": "The 5 values agree on its sign. They span 20 kJ/mol, or 18% of ωB97M-V's.", "its_parts_kJ_per_mol": {"ωB97M-V electronic energy": 122.5, "spin–orbit shift": -0.4, "PBE0-D3(BJ) zero-point energy": -9.9, "heating to 298 K": 0.5}, "PBE0-D3(BJ)_entropy_at_298_K_J_per_mol_K": 162, "ωB97M-V_Gibbs_energy_at_1_bar_kJ_per_mol": {"298 K": 64, "500 K": 31, "700 K": -1}, "D3(BJ)_dispersion's_part_of_PBE0's_value_kJ_per_mol": 20.4}, "the_broken_bond_in_PBE0-D3(BJ)": {"ligand": "NMe3", "distances_Å": {"W–N": 2.5}, "bond_order": 0.21, "relaxed_force_constant_N_per_m": 74, "ligand's_intrinsic_charge_e": 0.15, "ligand's_Bader_charge_e": 0.12, "electronic_energy_to_part_the_unrelaxed_fragments_kJ_per_mol": 137, "their_relaxation_afterwards_kJ_per_mol": {"the rest": -20, "the ligand": -5}}, "ceilings_on_the_rate": {"method": "A rough ceiling, as no path was searched: the equilibrium constant, times the rate at which the two products would rejoin if every collision of hard spheres 5 Å across did so, and at most kT/h. A barrier to rejoining, a change of spin or the need to line up makes the real rate lower, perhaps by powers of ten. It's the forward rate alone, in the high-pressure limit, so a small molecule at a reactor's pressure can be far slower, and a surface far faster. The rates aren't checked against measurements, and an error of 10 kJ/mol changes one 8-fold at 300 °C. The methods share their entropies, whose error can be tenfold too, and isn't in the spread.", "200 °C": {"log10_of_the_rate_per_s": {"ωB97M-V": 5.8, "PBE0-D3(BJ)": 7.0, "r²SCAN-D4": 6.6, "ωB97M(2)": 5.0, "CCSD(T)": 4.8}, "spread_across_methods_in_powers_of_ten": 2.2, "in_ωB97M-V": {"set_by": "the products' parting", "ΔH_kJ_per_mol": 110, "log10_of_the_prefactor_of_exp(−ΔH/RT)_per_s": 18.0}}, "300 °C": {"log10_of_the_rate_per_s": {"ωB97M-V": 7.9, "PBE0-D3(BJ)": 8.9, "r²SCAN-D4": 8.6, "ωB97M(2)": 7.3, "CCSD(T)": 7.1}, "spread_across_methods_in_powers_of_ten": 1.9, "in_ωB97M-V": {"set_by": "the products' parting", "ΔH_kJ_per_mol": 109, "log10_of_the_prefactor_of_exp(−ΔH/RT)_per_s": 17.8}}, "400 °C": {"log10_of_the_rate_per_s": {"ωB97M-V": 9.4, "PBE0-D3(BJ)": 10.3, "r²SCAN-D4": 10.0, "ωB97M(2)": 8.8, "CCSD(T)": 8.7}, "spread_across_methods_in_powers_of_ten": 1.6, "in_ωB97M-V": {"set_by": "the products' parting", "ΔH_kJ_per_mol": 107, "log10_of_the_prefactor_of_exp(−ΔH/RT)_per_s": 17.7}}}, "species": [{"species": "WOF4(NMe3)", "name": "tetrafluorooxo(trimethylamine)tungsten", "formula": "C3H9F4NOW", "spin": "singlet", "starts_relaxed": {"by the learned potential": 40, "by DFT, until clearly higher": 1}, "in_PBE0-D3(BJ)": {"bonds_to_the_centre": [{"ligand": "O", "count": 1, "distances_Å": {"W–O": 1.677}, "bond_order": 1.94, "relaxed_force_constant_N_per_m": 984, "ligand's_intrinsic_charge_e": -0.48}, {"ligand": "F", "count": 4, "distances_Å": {"W–F": 1.859}, "bond_order": 0.73, "relaxed_force_constant_N_per_m": 444, "ligand's_intrinsic_charge_e": -0.48}, {"ligand": "NMe3", "count": 1, "distances_Å": {"W–N": 2.5}, "bond_order": 0.21, "relaxed_force_constant_N_per_m": 74, "ligand's_intrinsic_charge_e": 0.15}], "angles_degrees": {"F–W–F": [87, 88, 89, 160], "F–W–N": [77, 80, 82], "F–W–O": [100, 101], "N–W–O": [177]}, "centre's_charge_e": {"intrinsic": 2.24, "Bader": 3.29}, "dipole_moment_D": 4.82, "highest_filled_level_eV": -8.51, "orbital_gap_eV": 5.47, "zero_point_energy_kJ_per_mol": 359.9, "entropy_at_298_K_J_per_mol_K": 465, "strongest_harmonic_infrared_bands_[cm⁻¹,km/mol]": [[666, 410], [859, 58], [1075, 222], [1515, 45], [3029, 134]], "atoms_Å": "W 0.000 0.000 0.000; O 0.640 -0.137 -1.544; F -0.458 1.801 -0.003; F 1.547 0.421 0.945; F -1.788 -0.373 -0.337; F 0.171 -1.758 0.578; C -0.205 -0.749 3.210; N -0.843 0.247 2.341; C -2.298 0.068 2.402; C -0.510 1.584 2.850; H -0.528 -0.606 4.247; H -0.475 -1.751 2.886; H 0.877 -0.642 3.156; H -2.563 -0.925 2.045; H -2.787 0.806 1.769; H -2.652 0.188 3.433; H 0.565 1.739 2.796; H -1.006 2.343 2.251; H -0.834 1.679 3.893"}}, {"species": "WOF4", "name": "tetrafluorooxotungsten", "formula": "F4OW", "spin": "singlet", "starts_relaxed": {"by the learned potential": 16, "by DFT, until clearly higher": 3}, "in_PBE0-D3(BJ)": {"bonds_to_the_centre": [{"ligand": "O", "count": 1, "distances_Å": {"W–O": 1.666}, "bond_order": 1.96, "relaxed_force_constant_N_per_m": 1038, "ligand's_intrinsic_charge_e": -0.49}, {"ligand": "F", "count": 4, "distances_Å": {"W–F": 1.843}, "bond_order": 0.77, "relaxed_force_constant_N_per_m": 486, "ligand's_intrinsic_charge_e": -0.45}], "angles_degrees": {"F–W–F": [86, 149], "F–W–O": [105]}, "centre's_charge_e": {"intrinsic": 2.3, "Bader": 3.28}, "dipole_moment_D": 0.4, "highest_filled_level_eV": -11.69, "orbital_gap_eV": 7.7, "zero_point_energy_kJ_per_mol": 34.0, "entropy_at_298_K_J_per_mol_K": 340, "strongest_harmonic_infrared_bands_[cm⁻¹,km/mol]": [[239, 43], [302, 13], [705, 451], [744, 46], [1106, 109]], "atoms_Å": "W 0.000 0.000 0.000; O -1.034 -1.286 0.222; F -0.773 1.410 0.900; F 1.381 -0.655 -1.030; F -0.579 0.834 -1.538; F 1.187 -0.078 1.408"}}, {"species": "NMe3", "name": "trimethylamine", "formula": "C3H9N", "smiles": "CN(C)C", "spin": "singlet"}], "run_times": ["search over shapes, conformers and spins, with the learned potential OrbMol-v2, 3 runs (6 to 19 atoms): 18 to 121 s each on 4 vCPUs (AMD EPYC).", "PBE0-D3(BJ) relaxations and vibrations, in the DFT code (19 atoms): 504 s on 8 vCPUs (AMD EPYC).", "single points in four functionals, with PBE0's charges and bond orders, in the DFT code (19 atoms): 221 s on 8 vCPUs (AMD EPYC).", "PBE0-D3(BJ) relaxations and vibrations, in the DFT code, 2 runs (6 to 13 atoms): 19 to 369 s each on 4 vCPUs (AMD EPYC).", "single points in four functionals, with PBE0's charges and bond orders, in the DFT code, 2 runs (6 to 13 atoms): 40 to 45 s each on 4 vCPUs (AMD EPYC).", "PBE0 single points without and with spin–orbit coupling, in the DFT code (19 atoms): 26 s on 8 vCPUs (AMD EPYC).", "CCSD(T) in a triple-zeta basis, and MP2 in a quadruple-zeta one, in the DFT code (19 atoms): 34 s on one H200.", "PBE0 single points without and with spin–orbit coupling, in the DFT code, 2 runs (6 to 13 atoms): 5 to 8 s each on 4 vCPUs (AMD EPYC).", "CCSD(T) in a triple-zeta basis, and MP2 in a quadruple-zeta one, in the DFT code (6 atoms): 30 s on 16 vCPUs (AMD EPYC).", "CCSD(T) in a triple-zeta basis, and MP2 in a quadruple-zeta one, in the DFT code (13 atoms): 22 s on 8 vCPUs (AMD EPYC).", "PBE0-D3(BJ) single points of the two unrelaxed fragments, in the DFT code (6 atoms): 13 s on 8 vCPUs (AMD EPYC)."]}